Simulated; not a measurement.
{"formula": "Ca2IrPdN", "space_group": "P4/mmm", "property": "orbital make-up of the electronic states", "method": {"name": "r²SCAN, with Löwdin's projections of the states", "program": "our DFT code", "known_error": "In our tests on 61 crystals, our DFT code and VASP agreed within 0.05 eV on a centre and 1 point on a share nine times in ten, but another choice of orbitals often changes a share by 10 to 60% of itself, and typically moves a centre by 0.1 eV, or by 0.3 for an early metal's d and 0.7 for a metal's p."}, "notes": ["Our DFT code projects the states on free atoms' orbitals, made orthogonal by Löwdin's method, and our own script averages over energy, so counts and shares are approximate.", "A shell's centre is the mean energy of the middle 80% of its filled states, over all its element's atoms, and its marks are the means around their 10% and 90% points. Its count includes its share of the bonds, so a formally empty shell has one too.", "What a shell has below the lowest energy that is counted, as in the 2s bands of N, O and F, is left out, so its count can be short.", "Energies are from the Fermi level, and states are counted down to −12 eV. A shell may have gaps between its marks, so its centre is a mean and needn't be a level. Weight in a distant band can pull a mark far out, and the centre too.", "Densities of states are of both spins, and are converged to about 5%, except beside narrow peaks and in dips. Those at the Fermi level are averaged over about 0.1 eV, so beside a steep edge they take in its tail.", "The rest of the states lies in shells that aren't named, such as most elements' outer s, or in no orbital, as between the atoms. Most metals' empty p shells aren't projected on, so their neighbours' counts and shares take in part of that weight.", "The empty d shell of Ca is projected on for the shares, and not for the counts.", "The d shell of Ca is wide enough to take in part of the neighbours' states, so its weight at the Fermi level can be too high.", "These states are calculated without spin–orbit coupling, which would split Ir 5d."], "structure": {"cell": {"a": 5, "c": 3.725}, "sites": [["Ca", "2e", 0, 0.5, 0.5], ["Ir", "1a", 0, 0, 0], ["Pd", "1c", 0.5, 0.5, 0], ["N", "1b", 0, 0, 0.5]], "relaxed_in": "r²SCAN", "starting_structure": "a calculated one from the Alexandria database"}, "values": {"filled_shells": {"Ir 5d": {"electrons_per_atom": 7.7, "centre_eV": -2.97, "lower_mark_eV": -6.3, "upper_mark_eV": -1.2}, "Pd 4d": {"electrons_per_atom": 9.7, "centre_eV": -2.13, "lower_mark_eV": -2.8, "upper_mark_eV": -1.4}, "N 2p": {"electrons_per_atom": 4.3, "centre_eV": -5.34, "lower_mark_eV": -7.8, "upper_mark_eV": -2.2}}, "states_at_the_fermi_level_per_eV_per_atom": 0.32, "mean_states_per_eV_per_atom_in_ranges_from_the_fermi_level": {"−1.5 to 0 eV": 0.47, "−0.3 to 0 eV": 0.4, "0 to 0.3 eV": 0.3, "0 to 1.5 eV": 0.31}, "shares_at_the_fermi_level_percent": {"Ir 5d": 31, "Ca 3d": 21, "N 2p": 13, "Pd 4d": 10, "the rest": 24}, "states_at_the_fermi_level_per_eV_per_atom_of_its_element": {"Ca 3d": 0.17, "Ir 5d": 0.5, "Pd 4d": 0.16, "N 2p": 0.2}}, "ground_state": {"method": "r²SCAN", "program": "our DFT code", "energy_above_hull_meV_per_atom": 47, "magnetic_order": "none"}, "notes_on_the_results": {"notes": ["Within 1.5 eV of the Fermi level the density of states, per eV and atom and averaged over about 0.1 eV, is highest (0.79) at the lower end of that range. Within 1.5 eV of the Fermi level it is lowest (0.23) at +1.40 eV."]}, "run_times": {"this_property": ["Our DFT code, r²SCAN single point with density of states, 2 runs (5 atoms, 490 k-points, 3,042-point k-mesh for the density of states): 24 to 25 s each on 4 vCPUs (AMD EPYC).", "Of these, the runs added for the analysis of the shells (methods run: r²SCAN) used 1.7 vCPU-minutes.", "Of these, the runs added for the analysis of the Fermi level (methods run: r²SCAN) used 96 vCPU-seconds.", "A calculation may also rest on runs that weren't added for it."]}}